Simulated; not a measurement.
{"formula": "CuO", "space_group": "P4_2/mmc", "property": "the optical frequencies, with the atoms that move in each", "method": {"name": "lattice dynamics at Γ, starting from the crystal as relaxed in vdW-DF3-opt2", "program": "VASP 6.6.1", "run_in": "vdW-DF3-opt2", "as_run": ["VASP calculated the vibrations at Γ from displacements in vdW-DF3-opt2, for the relaxed crystal."], "in_general": "The harmonic frequencies at the zone centre of the primitive cell are calculated in the ground state's own method and magnetic order, for a metal or an insulator. They leave out the longitudinal shift, anharmonicity and the rest of the zone, so they can't show that a crystal is stable. Against 15 or more crystals' measurements, r²SCAN's and HSE06's highest frequency was typically 2 or 3% off, more if soft. Our DFT code gives the force constants, or VASP the forces on displaced atoms, from which our own scripts take them. The scripts impose the crystal's symmetry and the acoustic sum rule, and find the modes."}, "notes": ["VASP calculated the vibrations at Γ from displacements in vdW-DF3-opt2, for the relaxed crystal."], "structure": {"cell": {"a": 2.917, "c": 5.141}, "sites": [["Cu", "2c", 0, 0.5, 0], ["O", "2e", 0, 0, 0.25]], "relaxed_in": "vdW-DF3-opt2", "starting_structure": "a measured one from the Crystallography Open Database"}, "values": {"lowest_optical_vibration_at_Γ_in_cm⁻¹": 173, "highest_vibration_at_Γ_without_the_longitudinal_shift_in_cm⁻¹": 528}, "notes_on_the_results": {"notes": ["Optical vibrations at Γ in cm⁻¹, each with the element that has the largest share of its kinetic energy: 173 (×2, 94% Cu), 289 (100% Cu), 301 (×2, 100% O), 467 (×2, 74% O), 503 (80% O), 528 (100% O).", "Each element's frequency in cm⁻¹, if one of its atoms moved in every primitive cell, all in step, with the other atoms held, as a root mean square over sites and directions: Cu 225 and O 406. That leaves out the forces between an atom and its own copies, the nearest 2.9 Å away, so an atom that moved alone could be far faster. The root mean square of all the frequencies at Γ, with the three acoustic ones as zero, is 328 cm⁻¹."]}, "run_times": {"this_calculation": ["VASP, vdW-DF3-opt2 forces in one displaced cell for Γ phonons, 8 runs (4 atoms, 4,356 k-points): 3.0 to 10 min each on 16 vCPUs (AMD EPYC), summing to 48 min."]}}